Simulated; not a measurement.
{"reaction": "[Co(H₂O)₆]³⁺ + C₁₀H₁₂N₂O₈⁴⁻ ⇌ [Co(C₁₀H₁₂N₂O₈)]⁻ + 6 H₂O", "what": "Binding of C₁₀H₁₂N₂O₈⁴⁻, to give Co(III) with 1 × ethylenediaminetetraacetate, at a net charge of −1", "ligand": {"name": "ethylenediaminetetraacetate", "as_a_neutral_molecule": "C₁₀H₁₆N₂O₈", "SMILES_without_its_movable_protons,_and_with_its_donors_numbered": "[O-:3]C(=[O:7])C[N:1](CC([O-:4])=[O:8])CC[N:2](CC([O-:5])=[O:9])CC([O-:6])=[O:10]"}, "about": "An equilibrium in water at 25 °C and infinite dilution, of the sort that decides what wet etches, cleans and polishes dissolve and keep in solution. A complex here has one central atom, and is given in its lowest form found, with whatever number of bound waters that has. Ions and ligands are crossed to fill series, so many of these species would really precipitate, polymerise or react further, or form too slowly to be seen, and none of that is considered.", "series": ["Binding of C₁₀H₁₂N₂O₈⁴⁻, to give M(III) with 1 × ethylenediaminetetraacetate, at a net charge of −1", "Binding of L, with a charge of −4, to give Co(III) with 1 × L, at a net charge of −1", "Binding of C₁₀H₁₂N₂O₈⁴⁻, to give Co(III) with n × ethylenediaminetetraacetate, at a net charge of +3 − 4n"], "method": {"solvent": "There are two models of the water, both inside a continuum. The fuller one gives each solute 12 explicit outer waters, beyond any that are bound to its centre. The other has no outer waters. The continuum has no hydrogen bonds, and hydrates small or highly charged ions too weakly, so without outer waters a reaction that neutralises charge is often too favourable by many powers of ten.", "structures": "The learned potential OrbMol-v2, with a cheap continuum and corrections from DFT, searched the number of bound waters, the donors, the protons' places, the shape and the conformation. The lowest forms were then relaxed in B3LYP-D4 by PySCF, in C-PCM water with SMD's radii, with def2-SVP on H to F, def2-TZVP on heavier atoms (less the main groups' f functions), and diffuse functions on N, chalcogens and halogens. They were ranked by their free energy in ωB97M-V, the main method, less 8 kJ/mol for each bound water, which is our estimate of its gain from outer waters. The lowest was given outer waters, as were any close second and any likely form with one or two more bound waters, which may last only among outer ones. The lowest of those was then taken, by that method and the potential's vibrations, or by DFT's own where those were in doubt. It's used in every method. The model with no outer waters uses the form from which that cluster was begun, which needn't be its own lowest. Except under its clusters, a species is described below as it is with no outer waters.", "outer_waters": "The learned potential searched about 250 arrangements of the outer waters on that form, and B3LYP-D4 relaxed the whole of the likeliest cluster in which the solute keeps its protons and ligands. Its vibrations are from one-sided differences of DFT's forces, less the potential's estimate of their anharmonic error. A solute X has the chemical potential of X(H₂O)₁₂, less that of (H₂O)₁₂ at a twelfth of the liquid's concentration. One minimum so stands for the liquid's many arrangements. Bound waters may come off as it relaxes, which leaves more than 12 outer ones, and those further ones are subtracted at water's own chemical potential. The solute's conformation isn't searched again among the waters, so it may keep an inner hydrogen bond that they would really open. A free ligand, or an ion with only water's ligands, usually has the mean of two or three independent searches. Any CCSD(T) value with outer waters is ωB97M-V's, plus what CCSD(T) changes in the reaction without them, in which each proton is for this counted as H₃O⁺ less H₂O. There is none if a species has another form among the waters.", "free_energies": "All methods share the terms for nuclear motion: a rigid rotor with B3LYP-D4's unscaled harmonic vibrations, from differences of its forces, with Grimme's free-rotor entropy for modes under about 100 cm⁻¹. Small imaginary wavenumbers, which waters' nearly free turns often give, count as real. The terms include the spin's multiplicity and the symmetry number, which for a complex and its clusters is that of its donors on the nearest ideal polyhedron, halved if it's chiral and its ligand isn't. A linear complex has the whole molecule's, if that is larger. Other forms, conformers and orbital degeneracy aren't counted. Solutes are at 1 mol/L, and water is the pure liquid.", "stand_ins": "So it searched again, with a closed-shell element standing in for the centre, for the forms and outer waters of [Co(C₁₀H₁₂N₂O₈)]⁻. DFT relaxed both results with the real element, and the second was taken if it was clearly lower or a new form.", "energies": "Final energies are single points by PySCF, in the def2-TZVPD basis with density fitting, in SMD's continuum of water at 25 °C, with SMD18's radii for Br and I and at least 2 Å for each metal. Elements past Kr have def2's scalar-relativistic core potentials, and there is no other relativity, no spin–orbit coupling and no counterpoise correction. The second continuum is C-PCM, with 1.2 times the van der Waals radii (1.32 Å for H, and at least 2.4 Å for metals) and no surface tensions. The values in a vacuum are on the same structures. There most ions with two or more negative charges don't bind their last electrons, which only the basis holds in.", "water": "With outer waters, a water molecule's chemical potential is the step from (H₂O)₁₂ to (H₂O)₁₃, by the means of about 16 searches of each. Without them, it's that of one molecule in the continuum, at 55.34 mol/L.", "properties": "Charges, spins and Wiberg's bond orders are of ωB97M-V's orbitals in SMD, in intrinsic atomic orbitals that are built on the free atoms' Hartree–Fock orbitals. The frontier levels are that calculation's too, where the lowest empty one is often a diffuse state, and the dipole is about the centre of mass.", "tests": "Of 464 species that were searched again with twice the starts, 13 came out over 14 kJ/mol lower with outer waters, which is 2.5 powers of ten in a constant, and 13 as much higher. The largest fall was 25 kJ/mol. Of 925 searches of outer waters on ions that had several, 1 ended over 25 kJ/mol above their middle one, or the lower of two. Such a stray is left out, but wouldn't be noticed in a complex with a ligand, which nearly always has only one. In 189 reactions with no outer waters, ωB97M-V/def2-QZVPPD was 2.9 kJ/mol from the main method on average (4.2% of their free energies' mean size). In 189 reactions with no outer waters, ωB97M-V by Psi4 was 0.9 kJ/mol from the main method on average (1.3% of their free energies' mean size).", "runs": "The runs below include those on rival forms, whose warnings needn't apply to the forms that are used."}, "results": [{"model": "with 12 outer waters", "equation": "[Co(H₂O)₆]³⁺ + C₁₀H₁₂N₂O₈⁴⁻ ⇌ [Co(C₁₀H₁₂N₂O₈)]⁻ + 6 H₂O", "known_error": "Against 553 binding constants that were measured, or follow from measured constants, ωB97M-V's values with 12 outer waters were 2.5 powers of ten off on average (50% of their mean size), with a mean error of +1.8. The other methods' average misses were: PBE0-D3(BJ) 3.3, r²SCAN-D4 2.9, CCSD(T) 2.5 (on 131). Between like-charged cases that differ only in the ion or the ligand, the 2741 changes were off by 67% of their measured mean size, and 92% of the 1754 of a power of ten or more had the right sign. Within one oxidation state, the 2708 changes were off by 67% of their measured mean size, and 92% of the 1736 of a power of ten or more had the right sign. The check of ωB97M-V, whose marks were 2 powers of ten, 50% and 85%, was missed. For the 80 with a ligand that we class, like this one, as binding by three or more donors, the mean error was +6.2, with a standard deviation of 4.0. For the 6 with this case's charges, the mean error was +11.4, with a standard deviation of 2.8. For the 2 with this ion, the mean error was +4.0. For the 21 with this ligand, the mean error was +11.7, with a standard deviation of 2.4.", "scatter": "Independent searches of one solute's outer waters scatter by about 6 kJ/mol, which here is a standard deviation of about 1.3 in the value.", "log₁₀ K of binding": {"ωB97M-V": 53.4, "PBE0-D3(BJ)": 57.6, "r²SCAN-D4": 58.2}, "agreement": "The 3 methods agree in sign, and span 4.8, or 9% of ωB97M-V's value. They share the structures and the model of the water, whose errors aren't in that spread."}, {"model": "with no outer waters", "equation": "[Co(H₂O)₆]³⁺ + C₁₀H₁₂N₂O₈⁴⁻ ⇌ [Co(C₁₀H₁₂N₂O₈)]⁻ + 6 H₂O", "known_error": "Against 553 binding constants that were measured, or follow from measured constants, ωB97M-V's values with no outer waters were 9.3 powers of ten off on average (185% of their mean size), with a mean error of +9.3. The other methods' average misses were: PBE0-D3(BJ) 10.0, r²SCAN-D4 10.1, LC-ωPBE-D3(BJ) 10.4, CCSD(T) 9.1 (on 188). Between like-charged cases that differ only in the ion or the ligand, the 2741 changes were off by 121% of their measured mean size, and 93% of the 1754 of a power of ten or more had the right sign. Within one oxidation state, the 2708 changes were off by 120% of their measured mean size, and 93% of the 1736 of a power of ten or more had the right sign. The check of ωB97M-V, whose marks were 2 powers of ten, 50% and 85%, was missed. For the 80 with a ligand that we class, like this one, as binding by three or more donors, the mean error was +16.8, with a standard deviation of 9.9. For the 6 with this case's charges, the mean error was +37.6, with a standard deviation of 11.6. For the 2 with this ion, the mean error was +27.5. For the 21 with this ligand, the mean error was +27.0, with a standard deviation of 9.8.", "log₁₀ K of binding": {"ωB97M-V": 86.9, "PBE0-D3(BJ)": 89.0, "r²SCAN-D4": 90.0, "LC-ωPBE-D3(BJ)": 93.2}, "agreement": "The 4 methods agree in sign, and span 6.3, or 7% of ωB97M-V's value. They share the structures and the model of the water, whose errors aren't in that spread.", "in_another_continuum": {"ωB97M-V in C-PCM": 113.3}}], "free_energy's_parts_kJ_per_mol": {"ωB97M-V energy in a vacuum": -4269.9, "ωB97M-V SMD solvation": 3900.5, "B3LYP-D4 nuclear motion, with spin and symmetry": -126.4, "total with no outer waters": -495.8, "ωB97M-V change to the model with outer waters": 191.0, "total with 12 outer waters": -304.8}, "species": [{"species": "[Co(H₂O)₆]³⁺", "spin": "singlet", "spins_tried": ["singlet", "quintet"], "coordination_number": 6, "shape": "octahedral", "bonds_to_the_centre": [{"donor": "H₂O", "B3LYP-D4_lengths_Å": [1.91, 1.91, 1.911, 1.911, 1.911, 1.911], "ωB97M-V_bond_orders": [0.37, 0.37, 0.37, 0.37, 0.37, 0.36]}], "ωB97M-V_charges_e": {"Co": 1.54, "H₂O, on average": 0.24}, "most_positive_proton": {"on": "O", "ωB97M-V_charge_e": 0.46, "B3LYP-D4_bond_length_Å": 0.976}, "ωB97M-V_levels_eV": {"highest filled": -13.419, "lowest empty": -1.628}, "ωB97M-V_dipole_D": 0.04, "ωB97M-V_SMD_solvation_energy_kJ_per_mol": -2060.3, "B3LYP-D4_zero_point_energy_kJ_per_mol": 414.8, "B3LYP-D4_symmetric_stretch_of_the_bonds_to_the_centre_cm⁻¹": 479, "symmetry_number": 24, "searched": {"relaxations by the learned potential": 660, "constitutions ranked by DFT": 13, "forms that DFT began to relax": 17}, "other_forms": [{"form": "[Co(H₂O)₆]³⁺", "spin": "quintet", "shape": "octahedral", "donors": {"H₂O": 6}, "free_energy_above_it_with_no_outer_waters_kJ_per_mol": {"ωB97M-V": 48.0, "PBE0-D3(BJ)": 7.3, "r²SCAN-D4": 40.2, "LC-ωPBE-D3(BJ)": 44.9}}], "its_clusters_with_outer_waters": [{"hydrogen_bonds_given_to_the_outer_waters": 12, "hydrogen_bonds_taken_from_them": 1, "ωB97M-V_charge_on_them_e": 1.0, "B3LYP-D4_bonds_to_the_centre_Å": {"H₂O": [1.903, 1.908, 1.917, 1.922, 1.932, 1.935]}, "ωB97M-V_chemical_potential_less_that_with_no_outer_waters_kJ_per_mol": -106.9}, {"hydrogen_bonds_given_to_the_outer_waters": 12, "hydrogen_bonds_taken_from_them": 2, "ωB97M-V_charge_on_them_e": 1.0, "B3LYP-D4_bonds_to_the_centre_Å": {"H₂O": [1.906, 1.911, 1.916, 1.928, 1.935, 1.939]}, "ωB97M-V_chemical_potential_less_that_with_no_outer_waters_kJ_per_mol": -105.2}, {"hydrogen_bonds_given_to_the_outer_waters": 12, "hydrogen_bonds_taken_from_them": 0, "ωB97M-V_charge_on_them_e": 1.06, "B3LYP-D4_bonds_to_the_centre_Å": {"H₂O": [1.906, 1.91, 1.916, 1.918, 1.925, 1.927]}, "ωB97M-V_chemical_potential_less_that_with_no_outer_waters_kJ_per_mol": -120.7}]}, {"species": "C₁₀H₁₂N₂O₈⁴⁻", "spin": "singlet", "ωB97M-V_most_negative_donor's_charge_e": -0.8, "ωB97M-V_levels_eV": {"highest filled": -7.867, "lowest empty": 1.064}, "ωB97M-V_dipole_D": 9.21, "ωB97M-V_SMD_solvation_energy_kJ_per_mol": -2376.1, "B3LYP-D4_zero_point_energy_kJ_per_mol": 605.6, "symmetry_number": 1, "searched": {"relaxations by the learned potential": 352, "constitutions ranked by DFT": 1, "forms that DFT began to relax": 5}, "its_clusters_with_outer_waters": [{"hydrogen_bonds_given_to_the_outer_waters": 0, "hydrogen_bonds_taken_from_them": 13, "ωB97M-V_charge_on_them_e": -1.1, "ωB97M-V_chemical_potential_less_that_with_no_outer_waters_kJ_per_mol": -44.9}, {"hydrogen_bonds_given_to_the_outer_waters": 0, "hydrogen_bonds_taken_from_them": 13, "ωB97M-V_charge_on_them_e": -1.1, "ωB97M-V_chemical_potential_less_that_with_no_outer_waters_kJ_per_mol": -43.7}, {"hydrogen_bonds_given_to_the_outer_waters": 0, "hydrogen_bonds_taken_from_them": 13, "ωB97M-V_charge_on_them_e": -1.13, "ωB97M-V_chemical_potential_less_that_with_no_outer_waters_kJ_per_mol": -47.0}]}, {"species": "[Co(C₁₀H₁₂N₂O₈)]⁻", "spin": "singlet", "spins_tried": ["singlet", "quintet"], "coordination_number": 6, "shape": "octahedral", "opposite_each_other": ["amine N of C₁₀H₁₂N₂O₈ and carboxyl O of C₁₀H₁₂N₂O₈", "amine N of C₁₀H₁₂N₂O₈ and carboxyl O of C₁₀H₁₂N₂O₈", "carboxyl O of C₁₀H₁₂N₂O₈ and carboxyl O of C₁₀H₁₂N₂O₈"], "bonds_to_the_centre": [{"donor": "carboxyl O of C₁₀H₁₂N₂O₈", "B3LYP-D4_lengths_Å": [1.902, 1.902, 1.934, 1.935], "ωB97M-V_bond_orders": [0.36, 0.36, 0.33, 0.33]}, {"donor": "amine N of C₁₀H₁₂N₂O₈", "B3LYP-D4_lengths_Å": [1.95, 1.95], "ωB97M-V_bond_orders": [0.41, 0.41]}], "ωB97M-V_charges_e": {"Co": 1.35, "C₁₀H₁₂N₂O₈": -2.35}, "ωB97M-V_levels_eV": {"highest filled": -10.208, "lowest empty": 0.334}, "ωB97M-V_dipole_D": 21.99, "ωB97M-V_SMD_solvation_energy_kJ_per_mol": -351.2, "B3LYP-D4_zero_point_energy_kJ_per_mol": 636.2, "symmetry_number": 1.0, "searched": {"relaxations by the learned potential": 828, "constitutions ranked by DFT": 60, "forms that DFT began to relax": 23}, "other_forms": [{"form": "[Co(C₁₀H₁₂N₂O₈)(H₂O)]⁻", "spin": "singlet", "shape": "octahedral", "donors": {"carboxyl O of C₁₀H₁₂N₂O₈": 3, "amine N of C₁₀H₁₂N₂O₈": 2, "H₂O": 1}, "free_energy_above_it_with_no_outer_waters_kJ_per_mol": {"ωB97M-V": 34.3, "PBE0-D3(BJ)": 29.0, "r²SCAN-D4": 29.1, "LC-ωPBE-D3(BJ)": 36.9}}], "B3LYP-D4_harmonic_wavenumbers_cm⁻¹": "57 61 70 85 128 134 195 213 228 241 258 265 283 303 336 358 381 385 394 410 417 451 452 459 490 511 554 556 562 565 586 600 632 667 730 746 759 772 857 896 924 932 938 946 970 976 982 987 1010 1032 1052 1095 1113 1114 1176 1216 1246 1280 1284 1296 1310 1324 1328 1331 1337 1362 1363 1368 1388 1399 1401 1428 1434 1444 1450 1477 1484 1659 1660 1665 1685 3084 3087 3088 3088 3092 3092 3145 3147 3148 3156 3158 3158", "B3LYP-D4_atoms_Å": "Co 0.000 0.000 0.000; O -1.449 -1.089 -0.575; C -2.391 -0.494 -1.222; O -3.408 -1.059 -1.633; C -2.190 0.994 -1.436; N -0.825 1.444 -1.018; C -0.917 2.565 -0.055; C -1.284 1.980 1.316; O -1.039 0.717 1.466; O -1.766 2.697 2.197; C 0.074 1.638 -2.197; C 0.523 0.262 -2.678; N 1.138 -0.453 -1.517; C 1.122 -1.934 -1.559; C 1.140 -2.448 -0.112; O 0.761 -1.595 0.786; O 1.484 -3.605 0.139; C 2.516 0.052 -1.229; C 2.543 0.995 -0.042; O 3.569 1.613 0.252; O 1.443 1.070 0.625; H -2.949 1.517 -0.838; H -2.370 1.252 -2.488; H -1.656 3.313 -0.374; H 0.062 3.053 0.033; H 0.929 2.249 -1.881; H -0.452 2.181 -2.995; H 1.247 0.350 -3.500; H -0.325 -0.333 -3.038; H 0.191 -2.276 -2.031; H 1.973 -2.332 -2.128; H 2.932 0.550 -2.116; H 3.177 -0.793 -0.991", "its_clusters_with_outer_waters": [{"hydrogen_bonds_given_to_the_outer_waters": 0, "hydrogen_bonds_taken_from_them": 9, "ωB97M-V_charge_on_them_e": -0.5, "B3LYP-D4_bonds_to_the_centre_Å": {"carboxyl O of C₁₀H₁₂N₂O₈": [1.897, 1.901, 1.923, 1.931], "amine N of C₁₀H₁₂N₂O₈": [1.945, 1.947]}, "ωB97M-V_chemical_potential_less_that_with_no_outer_waters_kJ_per_mol": -19.3}], "the_first_cluster's_B3LYP-D4_atoms_Å": "Co 0.000 0.000 0.000; O -1.551 -1.009 -0.438; C -2.402 -0.446 -1.229; O -3.468 -0.960 -1.573; C -2.020 0.940 -1.703; N -0.627 1.309 -1.297; C -0.624 2.593 -0.554; C -1.101 2.304 0.872; O -0.980 1.081 1.265; O -1.558 3.208 1.586; C 0.329 1.184 -2.443; C 0.627 -0.299 -2.647; N 1.116 -0.853 -1.345; C 0.921 -2.307 -1.116; C 0.841 -2.532 0.398; O 0.551 -1.480 1.097; O 1.034 -3.645 0.892; C 2.538 -0.464 -1.082; C 2.637 0.647 -0.060; O 3.733 1.153 0.225; O 1.536 0.997 0.495; H -2.735 1.644 -1.257; H -2.132 1.010 -2.793; H -1.260 3.345 -1.040; H 0.401 2.981 -0.497; H 1.239 1.744 -2.193; H -0.103 1.626 -3.351; H 1.383 -0.443 -3.431; H -0.273 -0.853 -2.940; H -0.031 -2.623 -1.561; H 1.733 -2.899 -1.559; H 3.029 -0.159 -2.016; H 3.096 -1.326 -0.692; O -6.583 -0.721 1.313; H -5.792 -0.259 1.688; H -7.073 -1.050 2.082; O -4.985 -2.675 0.085; H -4.477 -2.136 -0.560; H -5.625 -2.040 0.483; O 6.052 0.303 -1.044; H 5.225 0.621 -0.616; H 6.327 1.034 -1.618; O -1.580 -2.262 4.178; H -2.063 -2.321 3.322; H -0.739 -2.753 4.029; O -4.204 0.344 2.045; H -3.634 -0.456 2.043; H -3.815 0.958 2.710; O -1.897 5.788 0.600; H -2.852 5.944 0.612; H -1.791 4.870 0.938; O -0.725 0.345 3.983; H -1.079 -0.577 4.068; H -0.802 0.562 3.030; O 1.830 -0.711 3.477; H 1.026 -0.259 3.822; H 1.549 -0.956 2.570; O 3.799 1.253 3.110; H 3.107 0.569 3.260; H 3.830 1.342 2.138; O -2.938 2.129 3.805; H -2.482 2.607 3.079; H -2.245 1.509 4.118; O -2.845 -2.119 1.757; H -3.632 -2.482 1.286; H -2.261 -1.817 1.031; O 0.933 -3.453 3.728; H 0.947 -3.593 2.755; H 1.372 -2.583 3.833"}], "run_times": ["a search by a learned potential (OrbMol-v2, with a cheap continuum), with single points by B3LYP-D4 in C-PCM water in PySCF, 4 runs (3 to 22 atoms): 18 to 264 s each on 8 vCPUs (AMD EPYC, Intel Xeon).", "relaxation of the likeliest forms by B3LYP-D4 in C-PCM water, in PySCF, 3 runs (19 to 22 atoms): 275 to 1,758 s each on 8 vCPUs (AMD EPYC).", "a search by a learned potential (OrbMol-v2, with a cheap continuum), with single points and forces by B3LYP-D4 in C-PCM water in PySCF, 2 runs (19 to 22 atoms): 164 to 207 s each on 8 vCPUs (AMD EPYC, Intel Xeon).", "relaxation of the likeliest forms by B3LYP-D4 in C-PCM water, in PySCF (3 atoms): 17 s on 4 vCPUs (AMD EPYC).", "vibrations by B3LYP-D4 in C-PCM water, in PySCF (3 atoms): 5 s on 4 vCPUs (AMD EPYC).", "def2-TZVPD single points in PySCF, in four functionals in SMD water, and in ωB97M-V also in C-PCM and a vacuum, 10 runs (3 to 22 atoms): 11 to 911 s each on 4 vCPUs (AMD EPYC, Intel Xeon).", "vibrations by B3LYP-D4 in C-PCM water, in PySCF, 2 runs (19 atoms): 277 to 339 s each on 16 vCPUs (AMD EPYC).", "a search of outer waters by a learned potential (OrbMol-v2, with a cheap continuum), 7 runs (55 to 69 atoms): 884 to 2,409 s each on 32 vCPUs (AMD EPYC, Intel Xeon).", "relaxation with outer waters by B3LYP-D4 in C-PCM water, in PySCF, 3 runs (55 atoms): 982 to 1,268 s each on 16 vCPUs (Intel Xeon).", "vibrations with outer waters by B3LYP-D4 in C-PCM water, in PySCF, 26 runs (55 to 69 atoms): 2,140 to 4,782 s each on 32 vCPUs (AMD EPYC, Intel Xeon).", "def2-TZVPD single points in PySCF, in three functionals in SMD water, 3 runs (55 atoms): 1,227 to 1,646 s each on 16 vCPUs (AMD EPYC).", "a search by a learned potential (OrbMol-v2, with a cheap continuum), with single points by B3LYP-D4 in C-PCM water in PySCF (32 atoms): 749 s on 16 vCPUs (AMD EPYC).", "relaxation of the likeliest forms by B3LYP-D4 in C-PCM water, in PySCF, 5 runs (32 to 36 atoms): 821 to 6,940 s each on 16 vCPUs (AMD EPYC, Intel Xeon).", "def2-TZVPD single points in PySCF, in four functionals in SMD water, and in ωB97M-V also in C-PCM and a vacuum, 4 runs (32 atoms): 1,135 to 1,642 s each on 8 vCPUs (AMD EPYC).", "vibrations by B3LYP-D4 in C-PCM water, in PySCF, 3 runs (32 to 36 atoms): 958 to 2,620 s each on 32 vCPUs (AMD EPYC, Intel Xeon).", "relaxation with outer waters by B3LYP-D4 in C-PCM water, in PySCF, 5 runs (68 to 69 atoms): 1,056 to 2,134 s each on 32 vCPUs (AMD EPYC).", "def2-TZVPD single points in PySCF, in three functionals in SMD water, 4 runs (68 to 69 atoms): 1,314 to 1,363 s each on 60 vCPUs (Intel Xeon).", "a search by a learned potential (OrbMol-v2, with a cheap continuum), with single points and forces by B3LYP-D4 in C-PCM water in PySCF, 2 runs (48 atoms): 3,453 to 3,686 s each on 16 vCPUs (AMD EPYC).", "a search by a learned potential (OrbMol-v2, with a cheap continuum and a closed-shell stand-in for the centre), with single points and forces by B3LYP-D4 in C-PCM water in PySCF, 2 runs (48 atoms): 3,680 to 4,960 s each on 16 vCPUs (AMD EPYC).", "def2-TZVPD single points in PySCF, in four functionals in SMD water, and in ωB97M-V also in C-PCM and a vacuum, 8 runs (33 to 36 atoms): 1,001 to 3,048 s each on 16 vCPUs (AMD EPYC, Intel Xeon).", "a search for forms with more bound waters by a learned potential (OrbMol-v2, with a cheap continuum), with single points by B3LYP-D4 in C-PCM water in PySCF (36 atoms): 172 s on 16 vCPUs (Intel Xeon).", "a search of outer waters by a learned potential (OrbMol-v2, with a cheap continuum), with a closed-shell stand-in for the centre (69 atoms): 1,675 s on 32 vCPUs (AMD EPYC)."]}